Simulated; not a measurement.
{"formula": "C16H16N2O10Zn", "space_group": "P1", "property": "electric field gradients and quadrupole couplings", "method": {"name": "r²SCAN+rVV10", "program": "dft", "known_error": "In our tests on 74 crystals, 83 quadrupole couplings of various elements lay typically 10% from the measured ones, and within 25% four times in five, though small ones can be far off."}, "notes": ["The gradients are for atoms at rest. Vzz is the tensor's principal value of largest size. A coupling is the size of eQVzz/h, for the isotope's tabulated quadrupole moment Q (Stone, IAEA, INDC(NDS)-0833, 2021). A site's number counts its element's sites in the structure's order.", "Our tests had no ²H, and no ¹⁴N in a molecule. Where water or a CH₃, NH₃ or NH₄ group turns, a measured coupling is an average, and can be far smaller.", "The remaining notes are on the crystal's structure and ground state.", "The gap in r²SCAN+rVV10 is typically 20 to 30% too narrow, by our tests."], "caution": "Some of these results are doubtful; see the notes after them.", "structure": {"cell": {"a": 6.741, "b": 7.72, "c": 8.328, "alpha": 104.23, "beta": 93.31, "gamma": 101.32}, "sites": [["N", "1a", -0.0074, -0.0026, -0.0053], ["N", "1a", 0.3099, 0.2942, 0.6611], ["H", "1a", 0.1369, 0.3373, 0.4666], ["H", "1a", 0.2247, 0.216, 0.1193], ["H", "1a", 0.3117, 0.9014, 0.7619], ["H", "1a", 0.2865, 0.5647, 0.7504], ["H", "1a", 0.4383, 1.0113, 0.1988], ["H", "1a", 0.4726, 0.2395, 0.8538], ["H", "1a", 0.5165, 0.5106, 0.8227], ["H", "1a", 0.6167, 0.9165, 0.5047], ["H", "1a", 0.6778, 0.0407, 0.3855], ["H", "1a", 0.7496, 0.0439, 0.8569], ["H", "1a", 0.7708, 0.7724, 0.869], ["H", "1a", 0.7503, 0.2465, 0.6227], ["H", "1a", 0.8795, 0.4412, 0.6358], ["H", "1a", 0.9679, 0.2241, 0.9039], ["H", "1a", 0.9605, 0.5505, 0.9451], ["H", "1a", 0.976, 0.0059, 0.357], ["Zn", "1a", 0.6516, 0.5299, 0.2674], ["C", "1a", 0.0234, 0.7298, 0.4905], ["C", "1a", 0.0247, 0.6961, -0.0135], ["C", "1a", 0.0838, 0.052, 0.4673], ["C", "1a", 0.1305, 0.929, 0.5522], ["C", "1a", 0.173, 0.2349, 0.5245], ["C", "1a", 0.1762, 0.068, 0.0852], ["C", "1a", 0.2161, 0.7645, 0.0766], ["C", "1a", 0.2698, 0.9945, 0.6945], ["C", "1a", 0.2918, 0.9532, 0.1259], ["C", "1a", 0.3362, 0.6326, 0.1186], ["C", "1a", 0.3598, 0.1783, 0.7462], ["C", "1a", 0.4053, 0.4893, 0.7158], ["C", "1a", 0.5116, 0.5645, 0.5817], ["C", "1a", 0.7878, 0.2244, 0.1073], ["C", "1a", 0.8726, 0.1227, 0.9536], ["C", "1a", 0.9161, 0.8155, 0.9454], ["O", "1a", 0.047, 0.6253, 0.578], ["O", "1a", 0.2516, 0.4687, 0.0867], ["O", "1a", 0.5055, 0.4528, 0.4405], ["O", "1a", 0.5201, 0.7029, 0.183], ["O", "1a", 0.5927, 0.7302, 0.6241], ["O", "1a", 0.616, 0.0363, 0.4866], ["O", "1a", 0.6866, 0.338, 0.0755], ["O", "1a", 0.8201, 0.1941, 0.2439], ["O", "1a", 0.8188, 0.3617, 0.7025], ["O", "1a", 0.916, 0.6907, 0.3506]], "relaxed_in": "r²SCAN+rVV10", "starting_structure": "a measured one from the Crystallography Open Database"}, "values": {"sites": {"N1": {"Vzz_1e21_V_per_m2": -1.84, "asymmetry": 0.16, "Vzz_axis": "at 87° to its shortest bond (to C)", "isotope": "14N", "quadrupole_coupling_size_MHz": 0.91, "highest_NQR_line_MHz": 0.719}, "N2": {"Vzz_1e21_V_per_m2": -2.06, "asymmetry": 0.22, "Vzz_axis": "at 88° to its shortest bond (to C)", "isotope": "14N", "quadrupole_coupling_size_MHz": 1.02, "highest_NQR_line_MHz": 0.818}, "H1": {"Vzz_1e21_V_per_m2": 2.73, "asymmetry": 0.09, "isotope": "2H", "quadrupole_coupling_size_MHz": 0.189, "highest_NQR_line_MHz": 0.146}, "H2": {"Vzz_1e21_V_per_m2": 2.52, "asymmetry": 0.1, "isotope": "2H", "quadrupole_coupling_size_MHz": 0.174, "highest_NQR_line_MHz": 0.135}, "H3": {"Vzz_1e21_V_per_m2": 2.88, "asymmetry": 0.05, "isotope": "2H", "quadrupole_coupling_size_MHz": 0.199, "highest_NQR_line_MHz": 0.152}, "H4": {"Vzz_1e21_V_per_m2": 2.64, "asymmetry": 0.09, "isotope": "2H", "quadrupole_coupling_size_MHz": 0.183, "highest_NQR_line_MHz": 0.141}, "H5": {"Vzz_1e21_V_per_m2": 2.85, "asymmetry": 0.04, "isotope": "2H", "quadrupole_coupling_size_MHz": 0.197, "highest_NQR_line_MHz": 0.15}, "H6": {"Vzz_1e21_V_per_m2": 2.57, "asymmetry": 0.12, "isotope": "2H", "quadrupole_coupling_size_MHz": 0.177, "highest_NQR_line_MHz": 0.138}, "H7": {"Vzz_1e21_V_per_m2": 2.71, "asymmetry": 0.13, "isotope": "2H", "quadrupole_coupling_size_MHz": 0.187, "highest_NQR_line_MHz": 0.146}, "H8": {"Vzz_1e21_V_per_m2": 3.78, "asymmetry": 0.12, "isotope": "2H", "quadrupole_coupling_size_MHz": 0.261, "highest_NQR_line_MHz": 0.204}, "H9": {"Vzz_1e21_V_per_m2": 4.14, "asymmetry": 0.09, "isotope": "2H", "quadrupole_coupling_size_MHz": 0.286, "highest_NQR_line_MHz": 0.221}, "H10": {"Vzz_1e21_V_per_m2": 2.66, "asymmetry": 0.1, "isotope": "2H", "quadrupole_coupling_size_MHz": 0.184, "highest_NQR_line_MHz": 0.143}, "H11": {"Vzz_1e21_V_per_m2": 2.68, "asymmetry": 0.11, "isotope": "2H", "quadrupole_coupling_size_MHz": 0.185, "highest_NQR_line_MHz": 0.144}, "H12": {"Vzz_1e21_V_per_m2": 3.47, "asymmetry": 0.13, "isotope": "2H", "quadrupole_coupling_size_MHz": 0.24, "highest_NQR_line_MHz": 0.187}, "H13": {"Vzz_1e21_V_per_m2": 3.72, "asymmetry": 0.1, "isotope": "2H", "quadrupole_coupling_size_MHz": 0.257, "highest_NQR_line_MHz": 0.199}, "H14": {"Vzz_1e21_V_per_m2": 2.63, "asymmetry": 0.09, "isotope": "2H", "quadrupole_coupling_size_MHz": 0.182, "highest_NQR_line_MHz": 0.14}, "H15": {"Vzz_1e21_V_per_m2": 2.72, "asymmetry": 0.04, "isotope": "2H", "quadrupole_coupling_size_MHz": 0.188, "highest_NQR_line_MHz": 0.143}, "H16": {"Vzz_1e21_V_per_m2": 2.88, "asymmetry": 0.01, "isotope": "2H", "quadrupole_coupling_size_MHz": 0.199, "highest_NQR_line_MHz": 0.15}, "Zn": {"Vzz_1e21_V_per_m2": -1.72, "asymmetry": 0.35, "isotope": "67Zn", "quadrupole_coupling_size_MHz": 5.07, "highest_NQR_line_MHz": 1.49}, "C1": {"Vzz_1e21_V_per_m2": 3.47, "asymmetry": 0.28}, "C2": {"Vzz_1e21_V_per_m2": 3.77, "asymmetry": 0.32}, "C3": {"Vzz_1e21_V_per_m2": 3.51, "asymmetry": 0.23}, "C4": {"Vzz_1e21_V_per_m2": 3.79, "asymmetry": 0.2}, "C5": {"Vzz_1e21_V_per_m2": -3.72, "asymmetry": 0.66}, "C6": {"Vzz_1e21_V_per_m2": -3.76, "asymmetry": 0.58}, "C7": {"Vzz_1e21_V_per_m2": 3.85, "asymmetry": 0.2}, "C8": {"Vzz_1e21_V_per_m2": 3.06, "asymmetry": 0.13}, "C9": {"Vzz_1e21_V_per_m2": 3.4, "asymmetry": 0.2}, "C10": {"Vzz_1e21_V_per_m2": 3.41, "asymmetry": 0.27}, "C11": {"Vzz_1e21_V_per_m2": -3.57, "asymmetry": 0.56}, "C12": {"Vzz_1e21_V_per_m2": 3.87, "asymmetry": 0.25}, "C13": {"Vzz_1e21_V_per_m2": 3.6, "asymmetry": 0.26}, "C14": {"Vzz_1e21_V_per_m2": 3.63, "asymmetry": 0.26}, "C15": {"Vzz_1e21_V_per_m2": 3.97, "asymmetry": 0.25}, "C16": {"Vzz_1e21_V_per_m2": -3.6, "asymmetry": 0.6}, "O1": {"Vzz_1e21_V_per_m2": -13.9, "asymmetry": 0.27, "isotope": "17O", "quadrupole_coupling_size_MHz": 8.6, "highest_NQR_line_MHz": 2.54}, "O2": {"Vzz_1e21_V_per_m2": -13.9, "asymmetry": 0.23, "isotope": "17O", "quadrupole_coupling_size_MHz": 8.63, "highest_NQR_line_MHz": 2.56}, "O3": {"Vzz_1e21_V_per_m2": 10.7, "asymmetry": 0.88, "isotope": "17O", "quadrupole_coupling_size_MHz": 6.63, "highest_NQR_line_MHz": 1.79}, "O4": {"Vzz_1e21_V_per_m2": -10.2, "asymmetry": 0.99, "isotope": "17O", "quadrupole_coupling_size_MHz": 6.3, "highest_NQR_line_MHz": 1.67}, "O5": {"Vzz_1e21_V_per_m2": -12.5, "asymmetry": 0.47, "isotope": "17O", "quadrupole_coupling_size_MHz": 7.73, "highest_NQR_line_MHz": 2.23}, "O6": {"Vzz_1e21_V_per_m2": -14.4, "asymmetry": 0.84, "isotope": "17O", "quadrupole_coupling_size_MHz": 8.93, "highest_NQR_line_MHz": 2.43}, "O7": {"Vzz_1e21_V_per_m2": 10.8, "asymmetry": 0.85, "isotope": "17O", "quadrupole_coupling_size_MHz": 6.67, "highest_NQR_line_MHz": 1.81}, "O8": {"Vzz_1e21_V_per_m2": -13.9, "asymmetry": 0.23, "isotope": "17O", "quadrupole_coupling_size_MHz": 8.58, "highest_NQR_line_MHz": 2.55}, "O9": {"Vzz_1e21_V_per_m2": -13.1, "asymmetry": 0.87, "isotope": "17O", "quadrupole_coupling_size_MHz": 8.13, "highest_NQR_line_MHz": 2.2}, "O10": {"Vzz_1e21_V_per_m2": -12.6, "asymmetry": 0.82, "isotope": "17O", "quadrupole_coupling_size_MHz": 7.8, "highest_NQR_line_MHz": 2.13}}}, "ground_state": {"method": "r²SCAN+rVV10", "program": "dft", "energy_above_hull_meV_per_atom": 187, "magnetic_order": "none"}, "notes_on_the_results": {"notes": ["By Löwdin's projections, N1's p orbital along the axis of Vzz holds 1.35 electrons, and the two across it 1.21 each on average; N2's p orbital along the axis of Vzz holds 1.35 electrons, and the two across it 1.21 each on average. These counts move charge from anions to cations, so they compare only between sites with like neighbours, and to about 0.03 electron. In our tests an imbalance of under 0.2 electron followed the gradient poorly.", "Where the asymmetry is near 1, Vzz's sign and axis say little."]}, "run_times": {"this_property": ["r²SCAN+rVV10 single point with electric field gradients (45 atoms, 96 k-points): 30 s on 16 vCPUs (AMD EPYC).", "r²SCAN+rVV10 single point (45 atoms, 96 k-points): 34 s on 16 vCPUs (AMD EPYC).", "Together these used 17 vCPU-minutes."]}}